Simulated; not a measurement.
{"formula": "AlSn4Sb5", "space_group": "R3m", "property": "band gap", "method": {"name": "HSE06, without phonons or spin–orbit coupling, but for the values that name the coupling", "program": "dft", "known_error": "In our tests on 27 semiconductors to which it gave under 1 eV, HSE06 missed the measured gap by 0.2 eV on average."}, "notes": ["HSE06's band edges were sought on its k-mesh, at points where the ground state's bands lie at or near their edges, and where its own levels pointed to a narrower gap. So a place that symmetry doesn't fix is usually taken from those bands, and is only rough.", "The change that spin–orbit coupling makes to the gap is from HSE06 made self-consistent with it.", "In our tests on 16 gaps under 4 eV, HSE06 with the coupling was 0.2 eV narrower than measured on average, and it can be 1 eV narrower in an ionic crystal.", "Coordinates of k are in the reciprocal axes of the conventional cell."], "structure": {"cell": {"a": 4.357, "c": 68.837}, "sites": [["Al", "3a", 0, 0, 0], ["Sn", "3a", 0, 0, 0.1952], ["Sn", "3a", 0, 0, 0.3873], ["Sn", "3a", 0, 0, 0.6079], ["Sn", "3a", 0, 0, 0.8005], ["Sb", "3a", 0, 0, 0.1543], ["Sb", "3a", 0, 0, 0.3463], ["Sb", "3a", 0, 0, 0.5477], ["Sb", "3a", 0, 0, 0.7398], ["Sb", "3a", 0, 0, 0.9619]], "relaxed_in": "r²SCAN+rVV10", "starting_structure": "a calculated one from the Alexandria database"}, "values": {"band_gap_eV": 0.48, "gap_type": "indirect", "valence_top_at": "near k = (0.04, 0.04, 0)", "conduction_bottom_at": "zone-boundary point k = (0, 0.5, 1)", "least_direct_gap_eV": 0.78, "least_direct_gap_at": "Γ", "band_gap_with_spin_orbit_eV": 0.35, "least_direct_gap_with_spin_orbit_eV": 0.63}, "ground_state": {"method": "r²SCAN+rVV10", "program": "dft", "energy_above_hull_meV_per_atom": 127, "band_gap_eV": 0.22, "band_gap_with_spin_orbit_eV": 0.11, "magnetic_order": "none"}, "run_times": {"this_property": ["HSE06 single point with band energies, 3 runs (10 atoms): from 31 s (16 k-points, bands at 2 k-points) to 57 s (49 k-points, bands at 3 k-points) on 16 vCPUs (AMD EPYC), summing to 2.4 min.", "HSE06+SOC single point with band energies (10 atoms, 16 k-points, bands at 2 k-points): 2.6 min on 32 vCPUs (AMD EPYC).", "Together these used 2.0 vCPU-hours."]}}